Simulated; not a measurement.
{"property": "adsorption energy beyond DFT", "adsorbate": "CO", "adsorbate_name": "carbon monoxide", "adsorbate_formula": "CO", "surface": "α-quartz SiO₂(0001) with 9.7 geminal silanols per nm²", "series": ["Adsorption of light diatomic gases on α-quartz SiO₂(0001) with 9.7 geminal silanols per nm², changing the molecule", "Adsorption of CO on hydroxylated SiO₂, changing its form and face", "Adsorption of CO on α-quartz SiO₂(0001), changing how the surface is ended"], "definition": "The energy of the slab with one adsorbate, less those of the relaxed clean slab and the free adsorbate, so that a negative one means binding. It has no zero-point, thermal or spin–orbit term.", "slab": "The slab was cut from the bulk crystal, with five planes of Si. Its lowest layers are held at the bulk's places, and their cut bonds are capped with OH. Its top was annealed with the learned potential PET-MAD-S 1.6, and r²SCAN+rVV10 then chose among several forms. Its cell has 35 Si, 84 O and 28 H, and one adsorbate on one side, which is 0.70 per nm².", "structures": "A value beyond DFT is from single points on r²SCAN+rVV10's lattice and structures, and not at its own minimum. The structure with the adsorbate is the lowest found in which it stays whole, from poses that learned potentials proposed. No atom of it is within bonding distance of the surface, and it has no ordinary hydrogen bond.", "methods": {"RPA": "Exact exchange and the RPA's correlation on PBEsol's orbitals, with PAW, cutoffs of 570 eV for the orbitals and 200 eV for the response, and the DFT code's own corrections for that cutoff and for the mesh. It takes the whole slab, without spin, in a cell 24 Å high, with the Γ point, and the free adsorbate in a box. rSE adds renormalised single excitations.", "CCSD(T)-corrected": "The slab's value in RPA+rSE, plus CCSD(T)'s less RPA+rSE's on the slab's atoms that lie round the adsorbate, which are cut alike from the clean slab. With H on their 12 cut bonds they make a cluster of 5 separate pieces, H8O8Si3, 2 × H4OSi and 2 × H2O. CCSD(T) is MP2, extrapolated from triple- and quadruple-zeta sets with half of the counterpoise correction, plus its difference from MP2 in the smaller set, with frozen cores, frozen natural orbitals and a tolerance of 1 meV. The sets are correlation-consistent, with diffuse functions on O. The cluster's RPA is extrapolated like its MP2, and its functionals take the larger set.", "the functionals": "Plane-wave PAW DFT, with a dipole correction and Gaussian smearing of 0.01 eV, extrapolated to none. r²SCAN+rVV10 relaxed the slabs at a cutoff of 570 eV with the Γ point. rev-vdW-DF2, RPBE-D3, HSE06-D3 and ωB97M-V are self-consistent single points on those structures, at 510 eV (570 for ωB97M-V). D3 is the dftd3 library's, with zero damping for RPBE and Becke–Johnson damping for HSE06. The free adsorbate is in a box, at Γ. The DFT code's cutoffs are the middle of a smooth edge, and its single points have its search for lower electronic states. The slab's runs have no spin, and that with the adsorbate was tested for a magnetic state."}, "known_errors": {"beyond DFT": "Against 14 measured energies of small molecules on hydroxylated silica, CCSD(T)-corrected erred by 0.43 eV (79%) on average, nearly all by binding too strongly, which missed our marks; r²SCAN+rVV10 erred by 0.51 eV (95%) in the same cases. All but one set a powder against the best site of one patch of glass, which is a hollow or a strained Si. In tests of convergence alone, a finer mesh or a higher response cutoff moved the RPA by 0.01 eV (1%) on average. A larger cluster moved the corrected value by 0.01 eV (1%). It also keeps the difference between RPA+rSE in plane waves and in Gaussians, which was 0.02 eV (2%) on average and 0.09 eV at most.", "the functionals": "Against 14 measured energies of small molecules on hydroxylated silica, r²SCAN+rVV10 failed our check. It missed them by 0.51 eV on average (95% of their mean), mostly binding too strongly, and changes between like cases by 0.30 eV (326%). The other methods' errors in the energies were 83% in rev-vdW-DF2, 78% in RPBE-D3, 101% in HSE06-D3 and 93% in ωB97M-V. All but one of those cases set a powder against the best site of a small patch of glass, which has deep hollows and strained Si. They leave out additions across a Si–O bond, by a rule made after the first results. On quartz, the one crystal, r²SCAN+rVV10's error was 5%. In 76 adsorptions of molecules on silicon and, less often, its oxide and nitride, mostly weak ones, the mean differences from our values corrected to CCSD(T) were 8% (0.05 eV) for r²SCAN+rVV10, 10% for rev-vdW-DF2, 12% for ωB97M-V, 15% for RPBE-D3 and 17% for HSE06-D3. In 70 random cases, two searches that were at least as thorough as this one differed by over 0.05 eV in five (by up to 1.2 eV, or about 50%), and in a sixth only one of them found a minimum with the molecule whole. So a lower structure is missed in a few per cent or more. In 25 cases, 1.3 to 2 times the area moved the energy by 0.02 eV on average (1%), and 0.19 at most. In 27 cases on nine crystalline faces, a slab half as thick again moved it by 0.01 eV on average (1%) and 0.08 at most, but on rutile TiO₂(110) the thickness moved it by up to 0.3 eV (12%)."}, "adsorption_energy_eV": {"CCSD(T)-corrected": -0.13, "RPA+rSE": -0.14, "RPA": -0.09, "r²SCAN+rVV10": -0.17, "rev-vdW-DF2": -0.13, "RPBE-D3": -0.14, "HSE06-D3": -0.16, "ωB97M-V": -0.17}, "agreement": "All the methods agree on the sign.", "parts_of_RPA+rSE_eV": {"without_correlation": 0.15, "RPA_correlation": -0.24, "single_excitations": -0.05}, "the_cluster": {"adsorption_energy_on_it_alone_eV": {"r²SCAN+rVV10": -0.15, "ωB97M-V": -0.14, "Hartree–Fock": 0.08, "MP2": -0.12, "RPA": -0.07, "RPA+rSE": -0.13, "CCSD(T)": -0.12}, "the_slab's_CCSD(T)_value_with_r²SCAN+rVV10_in_place_of_RPA+rSE_eV": -0.14, "whole_counterpoise_correction_of_extrapolated_MP2_eV": 0.01, "largest_T1_diagnostic": 0.018, "structure": {"about": "In Å, with z along the outward normal. The cluster's last 12 H are its caps.", "adsorbate": ["C 0.00 0.00 0.00", "O -0.39 0.42 0.97"], "cluster": ["Si 0.03 0.24 -4.59", "O -2.59 -1.85 -4.08", "O 1.10 1.34 -4.08", "O 3.25 2.60 -3.27", "O -0.42 -0.60 -3.29", "Si 2.01 1.70 -2.79", "Si -1.67 -1.49 -2.79", "Si -2.59 3.29 -2.79", "Si 2.93 -3.08 -2.79", "O 1.08 2.59 -1.78", "O 5.68 1.00 -1.78", "O -2.59 -0.58 -1.79", "O 2.02 -2.18 -1.77", "H 0.12 2.40 -1.81", "H 4.73 0.80 -1.79", "H -3.54 -0.78 -1.80", "H 1.06 -2.36 -1.77", "O 1.83 5.23 -2.08", "O -0.94 -2.74 -2.07", "O -1.85 2.04 -2.08", "O 2.76 0.45 -2.07", "H 1.42 4.36 -1.89", "H -1.35 -3.61 -1.89", "H -2.26 1.17 -1.90", "H 2.34 -0.41 -1.86", "H 0.68 -0.61 -5.62", "H -1.17 0.88 -5.20", "H -3.22 -2.50 -4.38", "H 3.52 3.10 -4.05", "H -3.42 2.96 -3.97", "H -1.44 4.12 -3.23", "H -3.43 4.11 -1.87", "H 2.09 -3.40 -3.97", "H 4.08 -2.25 -3.24", "H 3.61 -4.23 -2.14", "H 6.23 0.47 -2.38", "H 1.39 5.97 -2.50"]}}, "run_times": ["r²SCAN+rVV10 and ωB97M-V on capped clusters or the free adsorbate, in a quadruple-zeta basis, in the DFT code (39 atoms): 8 s on one H200.", "r²SCAN+rVV10 and ωB97M-V on capped clusters or the free adsorbate, in a quadruple-zeta basis, in the DFT code (2 atoms): 4 s on 16 vCPUs (AMD EPYC).", "MP2 on capped clusters or the adsorbate, in triple- and quadruple-zeta bases, in the DFT code (37 atoms): 93 s on one H200.", "MP2 on capped clusters or the adsorbate, in triple- and quadruple-zeta bases, in the DFT code (2 atoms): 4 s on 16 vCPUs (AMD EPYC).", "the RPA on PBEsol's orbitals, for capped clusters or the adsorbate, in triple- and quadruple-zeta bases, in the DFT code (37 atoms): 79 s on one H200.", "the RPA on PBEsol's orbitals, for capped clusters or the adsorbate, in triple- and quadruple-zeta bases, in the DFT code (2 atoms): 4 s on 16 vCPUs (AMD EPYC).", "CCSD(T) on capped clusters or the free adsorbate, in a triple-zeta basis, in the DFT code (39 atoms): 32 s on one H200.", "CCSD(T) on capped clusters or the free adsorbate, in a triple-zeta basis, in the DFT code (2 atoms): 4 s on 16 vCPUs (AMD EPYC).", "the RPA on PBEsol's orbitals, in the DFT code (149 atoms): 79 s on one H200.", "the RPA on PBEsol's orbitals, in the DFT code (147 atoms): 77 s on one H100.", "the RPA on PBEsol's orbitals, for the free adsorbate, in the DFT code (2 atoms): 14 s on one H200."]}